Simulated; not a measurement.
{"formula": "Cu2ZnSnS4", "space_group": "I-4", "property": "Mössbauer parameters", "of": {"nucleus": "119Sn"}, "method": {"name": "r²SCAN", "program": "dft", "known_error": "In our tests its isomer shifts missed 27 measured ones by 0.12 mm/s on average, and its splittings were typically a quarter off, and too large for tin(II)."}, "notes": ["The parameters are for atoms at rest. The splitting has the sign of eQVzz, for the excited nucleus's tabulated quadrupole moment Q of −132 mb (Stone, IAEA, INDC(NDS)-0833, 2021).", "The isomer shift is against CaSnO₃ or SnO₂, from the density at the nucleus by a straight line that is fitted to measured shifts. How well it ranks similar crystals hasn't been tested.", "Spin–orbit coupling is left out, which can move the gradients at and beside Sn. In our tests it moved some heavy elements' by next to nothing, and Bi's in Bi₂Se₃ by over half.", "The remaining notes are on the crystal's structure and ground state.", "r²SCAN puts Cu's and Ag's filled d levels too high, so such a compound's gap is typically 0.6 to 1.1 eV too narrow, and can close."], "values": {"sites": {"Sn": {"isomer_shift_mm_per_s": 1.63, "quadrupole_splitting_mm_per_s": 0.05, "Vzz_1e21_V_per_m2": -0.64, "asymmetry": 0, "Vzz_axis": "along c"}}}, "structure": {"cell": {"a": 5.414, "c": 10.821}, "sites": [["Cu", "2a", 0, 0, 0], ["Cu", "2c", 0, 0.5, 0.25], ["Zn", "2b", 0, 0, 0.5], ["Sn", "2d", 0, 0.5, 0.75], ["S", "8g", 0.2423, 0.2642, 0.3791]], "relaxed_in": "r²SCAN", "starting_structure": "a measured one from the Crystallography Open Database"}, "ground_state": {"method": "r²SCAN", "program": "dft", "energy_above_hull_meV_per_atom": 2, "magnetic_order": "none"}, "notes_on_the_results": {"notes": ["By Löwdin's projections, Sn's valence shell holds 1.24 s and 1.96 p electrons, of which the p orbital along the axis of Vzz holds 0.66 electrons, and the two across it 0.65 each on average. These counts move charge from anions to cations, so they compare only between sites with like neighbours, and to about 0.03 electron. So small an imbalance says little about the gradient. In a few test crystals an s electron was worth about +3.6 mm/s of shift, and a p electron −0.4."]}, "run_times": {"this_property": ["r²SCAN single point with electric field gradients (8 atoms, 245 k-points): 16 s on 4 vCPUs (Intel Xeon).", "r²SCAN single point (8 atoms, 245 k-points): 14 s on 4 vCPUs (AMD EPYC).", "Together these used 2.0 vCPU-minutes."]}}